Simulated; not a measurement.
{"formula": "PbAmI4", "space_group": "C2/m", "property": "band gap", "method": {"name": "HSE06, without phonons or spin–orbit coupling", "program": "our DFT code", "known_error": "We have no test on such magnets, and in our tests on four magnetic dioxides of actinides HSE06 missed the measured gap by 0.3 eV on average."}, "notes": ["Whether the gap is direct is judged in the zone of the magnetic cell, which is twice as large as the crystal's primitive cell and folds its bands.", "With americium this gap may depend on the code: in our one test, of its diiodide, VASP's was 0.4 eV narrower than our DFT code's.", "Spin–orbit coupling, which is left out, may narrow this gap.", "In our tests on 186 insulators with lead, it took 0.3 eV off the gap in the median, and up to 1.4.", "HSE06 with spin–orbit coupling isn't set up here for magnets.", "The remaining notes are on the crystal's structure and ground state.", "Nearly all the compounds of Am from which the hull is built are copies of like elements' compounds, so a missing competing phase is likelier than usual.", "A partly filled 5f shell has several states in r²SCAN, and a calculation can end in one that is up to 0.1 eV per atom above the lowest, with another gap and another ranking of the magnetic orders. In our tests against measurement, r²SCAN bound trivalent americium too weakly, by about 0.8 eV for each Am atom, and tetravalent by 0.4. So it can make americium divalent where it really isn't.", "The ground state's moments on americium are the spins alone, without the orbital moments that spin–orbit coupling brings. In trivalent americium, the usual kind, the orbital moment cancels the spin, so americium may really have no moment.", "r²SCAN puts the filled 5f levels of americium too high and the empty ones too low, so the real gap may be much wider than r²SCAN's, as it was by 1.5 to 2 eV in our tests of three dioxides.", "r²SCAN+rVV10 can choose the wrong magnetic order, or give one to a crystal that really has none."], "caution": "The crystal's structure or ground state is in some doubt; see the notes after the results.", "values": {"band_gap_eV": 1.83, "gap_type": "indirect", "least_direct_gap_eV": 1.89, "band_gap_with_spin_orbit_eV": null}, "structure": {"cell": {"a": 16.114, "b": 4.571, "c": 7.96, "beta": 119.44}, "sites": [["Pb", "2a", 0, 0, 0], ["Am", "2d", 0, 0.5, 0.5], ["I", "4i", 0.1317, 0, 0.7973], ["I", "4i", 0.3674, 0, 0.6994]], "relaxed_in": "r²SCAN+rVV10", "starting_structure": "a guess, made by putting other elements into another crystal's structure, with its cell estimated from like compounds, by learned potentials and a fit to DFT's volumes"}, "ground_state": {"method": "r²SCAN+rVV10", "program": "our DFT code", "energy_above_hull_meV_per_atom": 7, "band_gap_eV": 0.82, "band_gap_with_spin_orbit_eV": 0.0, "magnetic_order": "antiferromagnetic", "kind_of_order_is_decided_in_this_method": false}, "notes_on_the_results": {"notes": ["The remaining notes are on the crystal's structure and ground state.", "The magnetic order is undecided, since the lowest states are too close to rank with confidence."]}, "run_times": {"this_property": ["Our DFT code, HSE06 single point with band energies (12 atoms, 24 k-points, bands at 5 k-points, spin-polarised): 12 min on 32 vCPUs (Intel Xeon).", "Our DFT code, PBEsol+U single point (12 atoms, 12 k-points, spin-polarised): 32 s on 4 vCPUs (Intel Xeon).", "Our DFT code, HSE06 single point (12 atoms, 24 k-points, spin-polarised): 3.6 min on 32 vCPUs (Intel Xeon).", "Together these used 8.2 vCPU-hours."]}}